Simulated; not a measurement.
{"formula": "Na3InAs2", "space_group": "P2_1/c", "property": "effective masses", "method": {"name": "r²SCAN without spin–orbit coupling or phonons, as the bare bands' conductivity masses, averaged over each edge's carriers at 300 K", "program": "The DFT code and BoltzTraP2 26.3.1", "known_error": "In our tests against HSE06 with spin–orbit coupling, r²SCAN's mean masses were 8% off for the electrons of 12 semiconductors and 13% off for the holes of nine, which were mostly too light."}, "notes": ["A carrier's mass is the harmonic mean over directions.", "The distance to the next band is the least at one k-point, among the states within 0.1 eV of the edge.", "Spin–orbit coupling on its heavy atoms can change the masses markedly."], "caution": "The crystal's structure or ground state is in some doubt; see the notes after the results.", "structure": {"cell": {"a": 9.678, "b": 7.517, "c": 15.691, "beta": 92.76}, "sites": [["Na", "4e", 0.0604, 0.0108, 0.3944], ["Na", "4e", 0.1171, 0.1524, 0.046], ["Na", "4e", 0.1783, 0.51, 0.3616], ["Na", "4e", 0.3123, 0.0303, 0.6485], ["Na", "4e", 0.373, 0.1519, 0.2966], ["Na", "4e", 0.4337, 0.5258, 0.6058], ["In", "4e", 0.1374, 0.6516, 0.7089], ["In", "4e", 0.3748, 0.6403, 0.9579], ["As", "4e", 0.093, 0.2117, 0.2255], ["As", "4e", 0.1513, 0.7372, 0.5397], ["As", "4e", 0.3722, 0.2215, 0.4767], ["As", "4e", 0.3776, 0.7406, 0.792]], "relaxed_in": "r²SCAN", "starting_structure": "a measured one from the Crystallography Open Database"}, "values": {"electron_mass_mₑ": 0.11, "electron_masses_by_direction_mₑ": {"at 7° from [10−1]": 0.1, "along b": 0.11, "at 23° from the normal to the bc plane": 0.12}, "electron_density_of_states_mass_mₑ": 0.1, "effective_density_of_conduction_states_at_300_K_per_cm3": 8e+17, "conduction_bottom_at": "Γ", "distance_to_the_next_conduction_band_eV": 0.71, "hole_mass_mₑ": 0.59, "hole_masses_by_direction_mₑ": {"along b": 0.27, "at 19° from a": 1.1, "at 19° from the normal to the ab plane": 2.2}, "hole_density_of_states_mass_mₑ": 0.95, "effective_density_of_valence_states_at_300_K_per_cm3": 2.3e+19, "valence_top_at": "Γ", "distance_to_the_next_valence_band_eV": 0.0}, "ground_state": {"method": "r²SCAN", "program": "dft", "energy_above_hull_meV_per_atom": 0, "magnetic_order": "none"}, "notes_on_the_results": {"notes": ["The remaining notes are on the crystal's structure and ground state.", "Learned potentials relaxed some other structures of this formula and put them higher, and DFT didn't calculate them, so one may still be lower.", "At its size, the gap in r²SCAN is typically 20 to 40% too narrow, by our tests, and can be under half the real one."]}, "run_times": {"this_property": ["r²SCAN single point with band energies, 6 runs (48 atoms, 24 k-points): from 54 s (bands at 18 k-points) to 7.8 min (bands at 320 k-points) on 16 vCPUs, summing to 28 min.", "BoltzTraP2, band interpolation and Boltzmann transport (48 atoms, 8 bands, 615 irreducible k-points): 11 s on 4 vCPUs (AMD EPYC).", "Together these used 7.6 vCPU-hours."]}}